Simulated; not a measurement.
{"series": "SiH4* + Cl* → SiH3* + HCl* on tetragonal WSi₂(112)", "what_changes": "the layer that covers the face", "about": "These values are gathered from the members' own records, and the series may have further members that aren't given here. A pair of members is compared in the methods that have both. The methods disagree on it if two put it in opposite orders, each by more than any stated margin, and it's otherwise too close to tell if one is within that margin. Signs are counted likewise. A percentage is null where the mean size is within the margin. Agreement between methods doesn't show that they're right.", "quantities": [{"quantity": "the top above the reactants, in eV", "methods_and_checks": ["Plane-wave PAW DFT. rev-vdW-DF2 made the structures and vibrations, from starts that learned potentials proposed, and r²SCAN+rVV10, optB88-vdW and RPBE are single points on those structures. optB88-vdW is close kin to rev-vdW-DF2, so their agreement shows little. RPBE has no dispersion, so it binds large fragments too weakly, to the slab and to each other. A star marks what is adsorbed. Energies are electronic, with no zero-point energy unless they say so. PET-MAD ran with D3 dispersion. A covered cell keeps its whole layer, and no barrier to getting through that is counted. Against 15 barriers of small molecules on Ru, Rh, Ir and NiAl, derived from measurements (three are those of functionals that match molecular beams, one of them RPBE), the mean absolute error was 0.41 eV (46% of the mean size) in rev-vdW-DF2, 0.50 (55%) in r²SCAN+rVV10, 0.35 (39%) in optB88-vdW and 0.16 (18%) in RPBE. On average rev-vdW-DF2 put the 7 from the gas 0.56 eV (77%) too low, the 5 splittings on the surface 0.29 eV (31%) too low and the 3 recombinations 0.28 eV (22%) too high. In rev-vdW-DF2, 29 differences between them of over 0.2 eV (0.87 on average) were 58% off, and 86% had the right sign. So rev-vdW-DF2 missed our pass mark (0.2 eV and 25%, with differences under 50% off and 85% right in sign). RPBE met it. Trends between faces are barely tested. No measured case had a halogen, a precursor or a large ligand, or was on Mo or a silicide. That check is of clean faces. Among spectators only two values were checked, water's binding among O on Ru and CO's barrier to burning among O on Rh (with 0.44 of a layer, against the measured 0.5), and the mean absolute error was 0.18 eV (20% of the mean size) in rev-vdW-DF2, 0.33 (37%) in r²SCAN+rVV10, 0.18 (21%) in optB88-vdW and 0.27 (30%) in RPBE. These are too few for a pass."], "members": [{"member": "none", "rev-vdW-DF2": 1.49, "r²SCAN+rVV10": 1.55, "optB88-vdW": 1.59, "RPBE": 1.68}, {"member": "Cl*, 10 in the cell, or 8.0 a nm²", "note": "Its own record lists doubts. ", "rev-vdW-DF2": 1.97, "r²SCAN+rVV10": 1.9, "optB88-vdW": 2.26, "RPBE": 2.77}], "agreement": {"margin": 0.05, "all methods but RPBE": {"on_each_member's_sign": {"agree": 2, "disagree": 0}, "on_each_pair's_order": {"agree": 1, "disagree": 0}}, "all methods": {"on_each_member's_sign": {"agree": 2, "disagree": 0}, "on_each_pair's_order": {"agree": 1, "disagree": 0}}, "r²SCAN+rVV10 against rev-vdW-DF2": {"on_each_member's_sign": {"agree": 2, "disagree": 0}, "on_each_pair's_order": {"agree": 1, "disagree": 0}, "mean_difference": -0.005, "mean_absolute_difference_as_percent_of_the_mean_size": 3.8, "mean_absolute_difference_in_changes_between_members_as_percent_of_their_mean_size": 27.1}, "optB88-vdW against rev-vdW-DF2": {"on_each_member's_sign": {"agree": 2, "disagree": 0}, "on_each_pair's_order": {"agree": 1, "disagree": 0}, "mean_difference": 0.195, "mean_absolute_difference_as_percent_of_the_mean_size": 11.3, "mean_absolute_difference_in_changes_between_members_as_percent_of_their_mean_size": 39.6}, "RPBE against rev-vdW-DF2": {"on_each_member's_sign": {"agree": 2, "disagree": 0}, "on_each_pair's_order": {"agree": 1, "disagree": 0}, "mean_difference": 0.495, "mean_absolute_difference_as_percent_of_the_mean_size": 28.6, "mean_absolute_difference_in_changes_between_members_as_percent_of_their_mean_size": 127.1}}}]}